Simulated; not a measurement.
{"material": "amorphous SiO₂/largely crystalline HfO₂ with an oxide layer of 75% Ca and 25% La", "family": "dipole layers between amorphous silica and largely crystalline hafnia", "design": {"dopant": "La", "codopant": "Ca", "share": 75}, "added_cations_1e14_per_cm2": {"Ca": 5.44, "La": 1.81}, "method": "Learned potentials made this structure. NEP89 quenched the two films, and PET-MAD relaxed them, and then, with every mass set to 25 u, melted the middle of the stack at 5000 K, held it at 3200 K for 4.5 ps, cooled it to 1400 K in 9 ps and then to 100 K, and relaxed it. r²SCAN at 500 eV (PAW, Γ point, dipole correction) then relaxed it for up to 12 steps, towards 0.12 eV/Å. Atoms tagged 0 stayed where the potentials put them, and those tagged 2 moved as one body. The undoped stacks' and crystalline oxides' values were calculated beforehand in the DFT code, with the same PAW files. A threshold shift is the vacuum step of a blank, which is the same stack with a layer of HfO₂, less this stack's.", "check_against_measurements": "This method missed its check: for six elements, differences between mean shifts were 0.32 V off, where 0.25 was allowed and predicting no change gives 0.44. That supports a large change's direction, and not its size. The other quantities are unchecked. No measured shift was compared for Ca.", "limits": "There is no silicon channel, gate metal or fixed charge, and the layer was put at the interface by hand. The potentials have no explicit long-range electrostatics. PET-MAD's energies favour large dipoles more than r²SCAN's do, so it probably exaggerates differences between layers. The slab's free faces can set its gap. The melt's height is fixed by an assumed volume for each oxide, which the added thickness mostly repeats.", "note": "This is one small glass. Its step scatters from glass to glass by 0.6 to 1.2 V, depending on the layer, so only the mean of many is a prediction. A state's shares are as the DFT code divides it among the atoms, and another division would give other shares.", "zero_of_the_shifts": "The blank only adds HfO₂ to HfO₂, which should shift nothing, yet its vacuum step lies 0.26 ± 0.05 V from that of the stack with no layer, for an unknown cause. So the zero of these shifts is unsure by about that much, and those from the blank were mostly more negative than the measured ones.", "threshold_shift_of_all_cells_V": {"mean": -0.811, "standard_error": 0.077, "cells": 128, "mean_from_the_stack_with_no_layer": -0.547}, "r2SCAN": {"vacuum_step_hafnia_less_silica_eV": -0.924, "slab_gap_eV": 3.984, "highest_filled_state_shares": {"O": 0.92, "Si": 0.01, "Hf": 0.05, "Ca": 0.02, "La": 0.0}, "lowest_empty_state_shares": {"O": 0.44, "Si": 0.0, "Hf": 0.56, "Ca": 0.0, "La": 0.0}, "threshold_shift_V": -0.853, "largest_force_left_eV_per_angstrom": 0.084, "dopants": {"Ca": {"effective_coordination_number": 4.71, "oxygen_bond_angstrom": 2.335, "share_of_its_oxygens_on_Si": 0.59, "share_of_its_oxygens_on_Hf": 0.5}, "La": {"effective_coordination_number": 5.14, "oxygen_bond_angstrom": 2.438, "share_of_its_oxygens_on_Si": 0.45, "share_of_its_oxygens_on_Hf": 0.55}}, "Si_O_Si_bridges": 40, "oxygens_on_one_Si": 16, "O_O_bonds": 0}, "structure_from_the_learned_potentials": {"cell_angstrom": [10.5, 10.5, 29.0], "elements": "O O Si O Si Si Si O O O O Si O O O O O O O Si O Si O Si O Si Si O O Si O Si O O O O O Si O O Si O Si Si O O Si O O O O Si Si O O O Si O Si O O O O O O O O Si O Si Si O O O O O Hf O O Hf Hf Hf O O Hf O O O O O Hf O O Hf Hf Hf Hf O O O O O Hf O Hf O O O Hf O O O O O O O Hf Hf Hf Hf Hf O Hf Hf O O O O O O Hf O O Hf O O O Hf O O Hf O O O Ca O Ca Ca O Ca La O O Ca Ca O La O O O O", "tags": "10101110010010010110101010010010010000111011101000000100111001110110001011212111111121122221121212111121122121122222111111212111111121111221111111111111111111111", "positions_angstrom": [[1.453, 1.801, 11.318], [4.858, 1.587, 7.549], [4.947, 6.8, 9.433], [4.294, 5.002, 6.627], [8.977, 3.221, 12.089], [1.482, 3.196, 12.056], [0.157, 7.084, 14.342], [9.667, 4.363, 6.032], [8.791, 8.791, 8.175], [10.485, 3.542, 12.62], [9.619, 6.216, 7.695], [8.195, 3.984, 6.652], [4.457, 6.552, 16.117], [8.882, 0.385, 5.08], [7.023, 5.058, 6.296], [8.449, 1.731, 12.171], [2.601, 3.229, 5.816], [2.396, 3.112, 13.451], [6.668, 2.364, 9.766], [2.325, 1.642, 5.917], [6.549, 5.979, 13.62], [7.65, 1.052, 5.926], [1.002, 9.403, 11.266], [9.894, 7.629, 8.431], [6.153, 10.416, 10.624], [5.708, 5.776, 6.884], [1.197, 8.036, 6.156], [2.147, 7.048, 11.182], [0.794, 8.129, 7.753], [0.125, 5.529, 6.601], [5.793, 7.86, 10.288], [8.999, 10.402, 8.181], [2.305, 1.253, 7.52], [2.11, 4.448, 11.241], [0.942, 1.291, 5.174], [7.701, 0.554, 7.478], [5.988, 5.991, 8.472], [3.509, 1.893, 8.426], [7.206, 8.569, 12.37], [10.479, 7.342, 12.645], [3.024, 5.745, 11.582], [0.524, 9.231, 5.303], [5.957, 9.018, 11.454], [2.076, 1.868, 14.493], [7.984, 4.278, 12.802], [8.339, 3.732, 8.249], [0.373, 2.13, 16.848], [3.242, 3.494, 8.436], [4.696, 9.592, 6.992], [5.389, 7.23, 6.222], [7.774, 2.646, 5.873], [4.857, 0.524, 6.291], [4.173, 8.086, 6.9], [9.009, 3.552, 10.494], [3.883, 7.493, 8.394], [3.593, 0.827, 5.308], [8.267, 2.572, 9.436], [10.207, 8.449, 15.076], [0.742, 7.849, 11.264], [1.544, 5.079, 7.261], [6.196, 0.616, 5.393], [5.386, 2.036, 12.086], [4.047, 1.388, 9.905], [10.134, 7.416, 10.058], [0.556, 6.672, 5.535], [9.033, 1.06, 9.397], [1.638, 6.655, 14.762], [10.387, 0.167, 5.66], [2.803, 8.039, 6.039], [2.924, 4.26, 7.031], [5.613, 1.446, 10.612], [10.269, 0.291, 7.271], [5.062, 2.731, 20.631], [8.478, 1.008, 21.096], [6.074, 4.48, 22.096], [2.99, 4.428, 19.435], [1.799, 6.226, 23.073], [4.998, 6.24, 20.594], [4.451, 9.673, 16.448], [1.599, 6.018, 19.263], [6.02, 6.114, 17.53], [3.518, 0.831, 17.194], [9.876, 3.024, 17.746], [8.416, 7.964, 21.111], [9.484, 0.977, 22.85], [7.694, 2.748, 19.312], [6.94, 9.731, 15.395], [6.072, 0.979, 22.103], [8.27, 2.727, 23.197], [3.129, 7.978, 23.034], [6.962, 6.232, 21.478], [2.01, 5.894, 17.39], [2.069, 9.956, 17.519], [1.8, 9.723, 23.076], [3.999, 7.964, 21.157], [6.963, 2.728, 21.478], [1.677, 2.787, 19.497], [8.268, 6.222, 23.193], [7.447, 6.141, 19.371], [5.401, 1.223, 17.754], [0.416, 4.317, 19.768], [10.081, 9.388, 19.22], [9.486, 4.478, 22.838], [3.087, 0.995, 19.349], [6.701, 2.82, 17.292], [3.125, 0.975, 23.024], [0.048, 2.72, 22.134], [5.752, 7.994, 18.182], [6.963, 9.729, 21.481], [8.229, 8.681, 17.297], [2.554, 6.22, 21.231], [8.268, 9.723, 23.204], [0.047, 6.225, 22.137], [0.046, 9.723, 22.146], [6.072, 7.979, 22.105], [0.76, 4.473, 23.91], [4.073, 4.485, 21.188], [4.106, 0.975, 21.207], [9.089, 9.92, 15.839], [8.982, 4.557, 19.015], [7.772, 5.032, 14.956], [8.468, 4.491, 21.075], [9.485, 7.978, 22.846], [8.676, 7.94, 19.032], [3.127, 4.479, 23.022], [9.489, 5.94, 14.492], [0.416, 1.208, 19.709], [2.542, 9.754, 21.226], [6.974, 3.11, 15.281], [10.299, 0.628, 17.039], [6.335, 9.779, 17.39], [4.983, 9.703, 20.653], [0.759, 0.978, 23.92], [8.966, 0.827, 19.019], [5.232, 4.189, 17.395], [3.755, 5.614, 12.999], [2.45, 7.958, 19.364], [1.798, 2.724, 23.071], [0.758, 7.972, 23.918], [7.455, 9.866, 19.459], [1.532, 9.897, 19.398], [10.038, 6.456, 18.835], [7.836, 0.9, 17.294], [2.632, 2.678, 21.279], [8.323, 6.616, 12.2], [7.842, 4.636, 17.265], [2.89, 0.095, 11.806], [10.292, 0.439, 12.466], [4.28, 5.733, 10.473], [7.052, 1.175, 13.838], [5.606, 7.934, 14.444], [4.66, 9.15, 12.415], [1.873, 2.36, 17.526], [2.798, 7.987, 16.816], [5.586, 4.313, 12.38], [1.798, 0.49, 13.775], [3.012, 4.886, 15.579], [3.371, 1.908, 15.475], [9.103, 0.546, 14.337], [0.755, 2.491, 15.314], [7.066, 6.624, 15.965]]}, "structure_after_r2SCAN": {"cell_angstrom": [10.5, 10.5, 29.0], "elements": "O O Si O Si Si Si O O O O Si O O O O O O O Si O Si O Si O Si Si O O Si O Si O O O O O Si O O Si O Si Si O O Si O O O O Si Si O O O Si O Si O O O O O O O O Si O Si Si O O O O O Hf O O Hf Hf Hf O O Hf O O O O O Hf O O Hf Hf Hf Hf O O O O O Hf O Hf O O O Hf O O O O O O O Hf Hf Hf Hf Hf O Hf Hf O O O O O O Hf O O Hf O O O Hf O O Hf O O O Ca O Ca Ca O Ca La O O Ca Ca O La O O O O", "tags": "10101110010010010110101010010010010000111011101000000100111001110110001011212111111121122221121212111121122121122222111111212111111121111221111111111111111111111", "positions_angstrom": [[1.269, 1.835, 11.214], [4.858, 1.587, 7.549], [4.919, 6.771, 9.435], [4.294, 5.002, 6.627], [8.809, 3.25, 12.085], [1.299, 3.22, 11.968], [-0.098, 7.118, 14.299], [9.667, 4.363, 6.032], [8.791, 8.791, 8.175], [10.325, 3.569, 12.589], [9.619, 6.216, 7.695], [8.195, 3.984, 6.652], [4.126, 6.561, 16.013], [8.882, 0.385, 5.08], [7.023, 5.058, 6.296], [8.277, 1.759, 12.115], [2.601, 3.229, 5.816], [2.207, 3.107, 13.366], [6.606, 2.338, 9.713], [2.325, 1.642, 5.917], [6.328, 6.008, 13.536], [7.65, 1.052, 5.926], [0.824, 9.411, 11.227], [9.894, 7.629, 8.431], [6.116, 10.392, 10.557], [5.708, 5.776, 6.884], [1.197, 8.036, 6.156], [2.021, 7.08, 11.225], [0.794, 8.129, 7.753], [0.125, 5.529, 6.601], [5.794, 7.804, 10.296], [8.999, 10.402, 8.181], [2.305, 1.253, 7.52], [1.941, 4.479, 11.169], [0.942, 1.291, 5.174], [7.701, 0.554, 7.478], [5.988, 5.991, 8.472], [3.509, 1.893, 8.426], [7.043, 8.613, 12.407], [10.259, 7.373, 12.612], [2.882, 5.748, 11.545], [0.524, 9.231, 5.303], [5.848, 9.023, 11.412], [1.832, 1.872, 14.402], [7.806, 4.277, 12.82], [8.339, 3.732, 8.249], [0.02, 2.147, 16.714], [3.242, 3.494, 8.436], [4.696, 9.592, 6.992], [5.389, 7.23, 6.222], [7.774, 2.646, 5.873], [4.857, 0.524, 6.291], [4.173, 8.086, 6.9], [8.865, 3.602, 10.503], [3.883, 7.493, 8.394], [3.593, 0.827, 5.308], [8.213, 2.571, 9.434], [9.939, 8.472, 15.036], [0.599, 7.853, 11.274], [1.544, 5.079, 7.261], [6.196, 0.616, 5.393], [5.299, 1.991, 12.048], [3.995, 1.353, 9.892], [10.067, 7.386, 10.041], [0.556, 6.672, 5.535], [9.011, 1.068, 9.399], [1.39, 6.706, 14.69], [10.387, 0.167, 5.66], [2.803, 8.039, 6.039], [2.924, 4.26, 7.031], [5.569, 1.42, 10.577], [10.269, 0.291, 7.271], [4.65, 2.746, 20.514], [8.051, 1.025, 20.977], [5.65, 4.496, 21.977], [2.579, 4.44, 19.324], [1.375, 6.242, 22.954], [4.583, 6.258, 20.474], [4.1, 9.695, 16.343], [1.194, 6.034, 19.149], [5.651, 6.142, 17.42], [3.161, 0.836, 17.119], [9.528, 3.11, 17.541], [7.991, 7.981, 20.993], [9.06, 0.993, 22.731], [7.315, 2.769, 19.176], [6.612, 9.759, 15.29], [5.648, 0.995, 21.984], [7.846, 2.743, 23.078], [2.704, 7.994, 22.915], [6.538, 6.248, 21.358], [1.64, 5.914, 17.295], [1.696, 9.97, 17.402], [1.375, 9.739, 22.957], [3.571, 7.982, 21.037], [6.538, 2.744, 21.359], [1.284, 2.806, 19.386], [7.844, 6.238, 23.074], [7.051, 6.155, 19.244], [5.044, 1.239, 17.67], [0.006, 4.322, 19.66], [9.688, 9.397, 19.126], [9.062, 4.494, 22.718], [2.691, 1.01, 19.24], [6.322, 2.837, 17.18], [2.7, 0.992, 22.904], [-0.377, 2.736, 22.015], [5.37, 8.014, 18.069], [6.538, 9.746, 21.362], [7.862, 8.703, 17.204], [2.138, 6.236, 21.118], [7.843, 9.74, 23.084], [-0.378, 6.241, 22.018], [-0.378, 9.739, 22.027], [5.647, 7.995, 21.985], [0.335, 4.489, 23.791], [3.654, 4.5, 21.079], [3.69, 0.99, 21.105], [8.759, 9.92, 15.76], [8.601, 4.572, 18.897], [7.507, 5.067, 14.922], [8.048, 4.508, 20.953], [9.06, 7.994, 22.727], [8.288, 7.95, 18.927], [2.702, 4.495, 22.903], [9.231, 5.983, 14.457], [0.006, 1.237, 19.592], [2.124, 9.771, 21.112], [6.588, 3.16, 15.151], [9.934, 0.654, 16.957], [5.964, 9.804, 17.28], [4.567, 9.718, 20.536], [0.334, 0.994, 23.8], [8.569, 0.826, 18.919], [4.867, 4.211, 17.323], [3.567, 5.582, 12.981], [2.05, 7.977, 19.252], [1.374, 2.741, 22.952], [0.334, 7.988, 23.799], [7.048, 9.88, 19.34], [1.133, 9.919, 19.27], [9.647, 6.472, 18.723], [7.478, 0.928, 17.172], [2.223, 2.69, 21.168], [8.087, 6.624, 12.162], [7.476, 4.648, 17.136], [2.702, 0.114, 11.7], [10.085, 0.43, 12.412], [4.163, 5.751, 10.457], [6.819, 1.189, 13.771], [5.3, 7.943, 14.343], [4.482, 9.167, 12.261], [1.508, 2.358, 17.416], [2.454, 8.002, 16.712], [5.379, 4.241, 12.494], [1.606, 0.489, 13.676], [2.689, 4.878, 15.512], [3.092, 1.949, 15.422], [8.85, 0.532, 14.256], [0.465, 2.446, 15.174], [6.743, 6.662, 15.889]]}, "run_times": ["melt and quench of 2 cells with the learned potential PET-MAD, 64 runs (161 atoms): 1,942 to 5,912 s each on 4 vCPUs (AMD EPYC, Intel Xeon).", "r²SCAN relaxation, 128 runs (161 atoms): 113 to 760 s each on 16 vCPUs (AMD EPYC, Intel Xeon).", "HSE06 single point, 4 runs (161 atoms): 579 to 783 s each on 16 vCPUs (AMD EPYC, Intel Xeon)."]}